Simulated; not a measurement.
{"formula": "C3H19NNa2O12P2", "space_group": "P-1", "property": "orbital make-up of the electronic states", "method": {"name": "r²SCAN+rVV10, with Löwdin's projections of the states", "program": "our DFT code", "known_error": "In our tests on 61 crystals, our DFT code and VASP agreed within 0.05 eV on a centre and 1 point on a share nine times in ten, but another choice of orbitals often changes a share by 10 to 60% of itself, and typically moves a centre by 0.1 eV, or by 0.3 for an early metal's d and 0.7 for a metal's p."}, "notes": ["Our DFT code projects the states on free atoms' orbitals, made orthogonal by Löwdin's method, and our own script averages over energy, so counts and shares are approximate.", "A shell's centre is the mean energy of the middle 80% of its filled states, over all its element's atoms, and its marks are the means around their 10% and 90% points. Its count includes its share of the bonds, so a formally empty shell has one too.", "What a shell has below the lowest energy that is counted, as in the 2s bands of N, O and F, is left out, so its count can be short.", "Energies are from the valence-band top, and states are counted down to −12 eV. A shell may have gaps between its marks, so its centre is a mean and needn't be a level. Weight in a distant band can pull a mark far out, and the centre too.", "The shares of the highest filled and the lowest empty state are means over any states that are degenerate with them. Those within 0.3 eV can differ, since a flatter band nearby can outweigh that state.", "The remaining notes are on the crystal's structure and ground state.", "The gap in r²SCAN+rVV10 is typically 20 to 30% too narrow, by our tests."], "caution": "Some of these results are doubtful; see the notes after them.", "structure": {"cell": {"a": 5.867, "b": 10.768, "c": 11.073, "alpha": 113.9, "beta": 93.5, "gamma": 91.96}, "sites": [["Na", "2i", 0.0993, 0.3347, 0.1264], ["Na", "2i", 0.3131, 0.1493, 0.8465], ["C", "2i", 0.2273, 0.7599, 0.5393], ["C", "2i", 0.2357, 0.6436, 0.5842], ["C", "2i", 0.4239, 0.6589, 0.692], ["P", "2i", 0.3986, 0.5067, 0.7324], ["P", "2i", 0.4167, 0.8157, 0.8442], ["O", "2i", 0.0758, 0.9777, 0.1468], ["O", "2i", 0.0824, 0.3268, 0.9041], ["O", "2i", 0.1751, 0.8351, 0.8875], ["O", "2i", 0.2212, 0.535, 0.8335], ["O", "2i", 0.2244, 0.9488, 0.3756], ["O", "2i", 0.3222, 0.3818, 0.6028], ["O", "2i", 0.3426, 0.1368, 0.6279], ["O", "2i", 0.3503, 0.3317, 0.3486], ["O", "2i", 0.3636, 0.5119, 0.2159], ["O", "2i", 0.378, 0.6849, 0.1004], ["O", "2i", 0.3931, 0.1854, 0.0603], ["O", "2i", 0.4758, 0.9343, 0.7956], ["N", "2i", 0.1202, 0.7069, 0.4012], ["H", "2i", -0.0118, 0.0518, 0.1389], ["H", "2i", 0.0464, 0.3343, 0.6042], ["H", "2i", 0.0857, 0.6812, 0.1078], ["H", "2i", 0.0694, 0.6273, 0.617], ["H", "2i", 0.1137, 0.9211, 0.056], ["H", "2i", 0.1141, 0.7861, 0.3714], ["H", "2i", 0.1315, 0.4044, 0.8847], ["H", "2i", 0.1262, 0.8415, 0.6012], ["H", "2i", 0.1657, 0.9575, 0.2952], ["H", "2i", 0.2149, 0.6315, 0.3356], ["H", "2i", 0.2628, 0.5506, 0.4978], ["H", "2i", 0.2781, 0.0744, 0.5391], ["H", "2i", 0.3478, 0.2272, 0.6252], ["H", "2i", 0.3812, 0.9186, 0.3615], ["H", "2i", 0.3576, 0.351, 0.4441], ["H", "2i", 0.358, 0.6359, 0.0037], ["H", "2i", 0.3977, 0.8037, 0.5403], ["H", "2i", 0.3866, 0.6134, 0.1348], ["H", "2i", 0.3562, 0.0447, 0.1918]], "relaxed_in": "r²SCAN+rVV10", "starting_structure": "a measured one from the Crystallography Open Database"}, "values": {"filled_shells": {"C 2p": {"electrons_per_atom": 2.9, "centre_eV": -5.13, "lower_mark_eV": -8.7, "upper_mark_eV": -1.7}, "P 3p": {"electrons_per_atom": 1.3, "centre_eV": -5.19, "lower_mark_eV": -8.3, "upper_mark_eV": -2.4}, "O 2p": {"electrons_per_atom": 5.0, "centre_eV": -3.56, "lower_mark_eV": -7.7, "upper_mark_eV": -1.2}, "N 2p": {"electrons_per_atom": 3.9, "centre_eV": -7.2, "lower_mark_eV": -8.9, "upper_mark_eV": -3.3}, "H 1s": {"electrons_per_atom": 0.4, "centre_eV": -6.68, "lower_mark_eV": -9.0, "upper_mark_eV": -3.4}}, "shares_within_0.3_eV_of_the_valence_band_top_percent": {"O 2p": 67, "C 2p": 20, "P 3p": 4, "H 1s": 2, "the rest": 7}, "shares_within_0.3_eV_of_the_conduction_band_bottom_percent": {"H 1s": 37, "C 2p": 5, "O 2p": 3, "P 3p": 1, "N 2p": 1, "the rest": 53}, "shares_of_the_highest_filled_state_percent": {"O 2p": 68, "C 2p": 20, "P 3p": 4, "H 1s": 1, "the rest": 7}, "shares_of_the_lowest_empty_state_percent": {"H 1s": 33, "C 2p": 5, "O 2p": 2, "N 2p": 1, "P 3p": 1, "the rest": 58}}, "ground_state": {"method": "r²SCAN+rVV10", "program": "our DFT code", "energy_above_hull_meV_per_atom": 73, "magnetic_order": "none"}, "notes_on_the_results": {"notes": ["The rest of the states lies in shells that aren't named, such as most elements' outer s, or in no orbital, as between the atoms. At the conduction-band bottom it is so large that the named shells are a poor description. Most metals' empty p shells aren't projected on, so their neighbours' counts and shares take in part of that weight."]}, "run_times": {"this_property": ["Our DFT code, r²SCAN+rVV10 single point with density of states (78 atoms, 45 k-points, 360-point k-mesh for the density of states): 3.9 min on 16 vCPUs (AMD EPYC)."]}}